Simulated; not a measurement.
{"formula": "Sc2Ir5AlB2", "space_group": "P4/mbm", "property": "Mössbauer parameters", "of": {"nucleus": "193Ir"}, "method": {"name": "r²SCAN", "program": "dft", "known_error": "These runs use's own PAW data, which differ from the ground state's."}, "notes": ["Spin–orbit coupling is left out, which can move the gradients at and beside Ir. In our tests it moved some heavy elements' by next to nothing, and Bi's in Bi₂Se₃ by over half.", "Where the asymmetry is near 1, the signs and Vzz's axis say little."], "caution": "The crystal's structure or ground state is in some doubt; see the notes after the results.", "values": {"sites": {"Ir1": {"isomer_shift_mm_per_s": 0.23, "quadrupole_splitting_mm_per_s": 3.28, "Vzz_1e21_V_per_m2": 20.4, "asymmetry": 0.52, "Vzz_axis": "along c"}, "Ir2": {"isomer_shift_mm_per_s": -0.14, "quadrupole_splitting_mm_per_s": 1.38, "Vzz_1e21_V_per_m2": 8.0, "asymmetry": 0.86, "Vzz_axis": "along c"}}, "mean_isomer_shift_mm_per_s": -0.06}, "structure": {"cell": {"a": 9.396, "c": 3.002}, "sites": [["Sc", "4g", 0.1766, 0.6766, 0], ["Ir", "2c", 0, 0.5, 0.5], ["Ir", "8j", 0.0697, 0.2158, 0.5], ["Al", "2a", 0, 0, 0], ["B", "4g", 0.3753, 0.8753, 0]], "relaxed_in": "r²SCAN", "starting_structure": "a calculated one from the Materials Project"}, "ground_state": {"method": "r²SCAN", "program": "dft", "energy_above_hull_meV_per_atom": 0, "magnetic_order": "none"}, "notes_on_the_results": {"notes": ["The parameters are for atoms at rest. Velocities are for the γ ray of 73 keV. The splitting has the sign of eQVzz, for the ground level's tabulated quadrupole moment Q of +751 mb (Stone, IAEA, INDC(NDS)-0833, 2021). A site's number counts its element's sites in the structure's order.", "By Löwdin's projections in the DFT code, Ir1's d orbitals hold 7.88 electrons, and dxy + dx²−y² − (dxz + dyz)/2 − dz² is +0.10, with z along the axis of Vzz; Ir2's d orbitals hold 7.98 electrons, and dxy + dx²−y² − (dxz + dyz)/2 − dz² is +0.07, with z along the axis of Vzz. These counts move charge from anions to cations, so they compare only between sites with like neighbours, and to about 0.03 electron. A positive imbalance makes Vzz more positive, but uneven p orbitals, which aren't counted, often outweigh it.", "The isomer shift is against Ir metal, from the density at the nucleus by a straight line that is fitted to the measured shifts of 7 sites. So few sites make the known error itself unsure, and five of them are complex ions, which we calculated in salts of our own choice.", "The remaining notes are on the crystal's structure and ground state.", "The ground state's bands, in r²SCAN, touch or overlap only slightly, and that functional can close a real gap."]}, "run_times": {"this_property": ["r²SCAN single point with electric field gradients (20 atoms, 700 k-points): 82 s on 4 vCPUs (Intel Xeon).", "r²SCAN single point with electric field gradients on a coarser k-mesh as a check (20 atoms, 324 k-points): 42 s on 4 vCPUs (Intel Xeon).", "r²SCAN single point (20 atoms, 324 k-points): 19 s on 16 vCPUs (AMD EPYC).", "Together these used 13 vCPU-minutes."]}}